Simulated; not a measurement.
{"material": "amorphous Be₀.₈Ti₀.₂O₁.₀₃N₀.₁₁ on GaN", "family": "amorphous insulators on GaN and silicon carbide", "design": {"channel": "GaN", "host": "Be", "guest": "Ti", "share": 0.2, "nitrogen": 0.1}, "what": "one cell of amorphous Be₀.₈Ti₀.₂O₁.₀₃N₀.₁₁", "formula": "Be52Ti13N8O66", "method": "Quenched from the melt with the learned potential PET-MAD, which also gave the vibrations, and relaxed with its cell in r²SCAN (our DFT code). The gap with vibrations is from one snapshot, so its difference from the gap at rest is noisy. A gap is at Γ. It passes over one filled level for every 20 anions, and up to as many empty ones that are spread over fewer than ten atoms. The optical permittivity is from r²SCAN in VASP.", "check_against_measurements": {"summary": "Barriers for holes were compared with 18 photoemission values from three groups, mostly of simple oxides on GaN. A change of insulator within one group's values was 0.63 eV off, against 1.03 eV for predicting no change, but among the metal oxides alone it was hardly better than predicting no change. Barriers for electrons failed the same check (1.6 eV off, no better than no change), and oxynitrides, the interface's own dipole and the other properties are unchecked.", "properties": {"barrier for holes": {"bar": "missed, with an error in a change of 0.63 eV, where 0.5 was allowed and predicting no change gives 1.03", "least_change_taken_as_resolved": "0.65 eV"}}, "failed": {"barrier for electrons": "an error in a change of 1.63 eV, against a bar of 0.50 and 1.60 for predicting no change"}}, "known_limit": "Against 12 measured cases on GaN and SiC, ten of this method's conduction edges were within about 0.8 eV, as often high as low. MgO's was about 3 eV too low, and that of an oxide of Al and Ti 1.5 eV too high. So a change in the barrier for electrons between insulators was no better than predicting none.", "caveats": ["By our own rule, a cell is partly crystallised if its cations' strongest Bragg peak is over half a perfect crystal's. Glassy ones have 0.15 to 0.4 of it, and some lie between.", "The hybrid's gaps of these glasses can miss those of real films by about 2 eV either way. Silica's is 9.9 eV against a measured 8.9 (Afanas'ev and Stesmans, 2000), and MgO's barriers on GaN are 2.3 eV for holes and 0.1 for electrons, against a measured 1.2 and 2.8 (Supardan and colleagues, 2019)."], "quench_ps": 15.0, "partly_crystallised": false, "density_g_cm3": 2.671, "optical_permittivity_zz": 3.43, "gap_ev": {"r2scan": 3.191, "hse06": 4.222, "dielectric_dependent_pbe0": 5.368, "dielectric_dependent_pbe0_with_vibrations": 5.33}, "cations": {"Be": {"anions_around": 3.365, "median_bond_angstrom": 1.581}, "Ti": {"anions_around": 5.231, "median_bond_angstrom": 1.944}}, "largest_force_left_ev_angstrom": 0.022, "structure_from_learned_potential": {"lattice_angstrom": [[11.217, 0.0, 0.0], [0.0, 11.217, 0.0], [0.0, 0.0, 11.217]], "sites_fractional": [["O", 0.5308, 0.1094, 0.3806], ["Be", 0.5444, 0.7751, 0.4401], ["O", 0.7556, 0.6652, 0.7719], ["O", 0.8714, 0.9369, 0.4463], ["Be", 0.7169, 0.6123, 0.5297], ["O", 0.9948, 0.0967, 0.3666], ["Be", 0.3332, 0.1101, 0.528], ["Be", 0.6337, 0.6217, 0.8318], ["Ti", 0.3837, 0.2386, 0.1619], ["O", 0.1201, 0.4423, 0.2027], ["Be", 0.528, 0.5662, 0.441], ["O", 0.9549, 0.1064, 0.6156], ["O", 0.6027, 0.4933, 0.8652], ["O", 0.9525, 0.6477, 0.6288], ["Ti", 0.2862, 0.534, 0.5628], ["O", 0.8027, 0.1652, 0.4372], ["Be", 0.2543, 0.4765, 0.1401], ["Ti", 0.702, 0.8329, 0.7907], ["Be", 0.5996, 0.4463, 0.9939], ["O", 0.9166, 0.9247, 0.2057], ["Be", 0.8945, 0.661, 0.7521], ["O", 0.7384, 0.4852, 0.5787], ["Be", 0.0425, 0.4574, 0.3222], ["O", 0.3863, 0.8409, 0.738], ["Be", 0.6339, 0.3843, 0.5786], ["O", 0.4154, 0.9546, 0.9514], ["Ti", 0.9255, 0.9668, 0.7581], ["O", 0.4, 0.1774, 0.9662], ["Be", 0.5477, 0.0193, 0.4893], ["O", 0.2135, 0.752, 0.8722], ["O", 0.613, 0.1068, 0.0041], ["O", 0.7499, 0.2716, 0.6368], ["Be", 0.4845, 0.8756, 0.8312], ["Ti", 0.6585, 0.1222, 0.7458], ["O", 0.2019, 0.0662, 0.8984], ["Be", 0.8159, 0.395, 0.6481], ["Ti", 0.6942, 0.6006, 0.2187], ["Be", 0.2905, 0.467, 0.7802], ["Be", 0.4856, 0.0594, 0.0298], ["O", 0.8241, 0.3089, 0.9659], ["Be", 0.9231, 0.8222, 0.9495], ["Be", 0.1814, 0.052, 0.1794], ["O", 0.5887, 0.6653, 0.5133], ["Be", 0.3853, 0.3429, 0.9675], ["Be", 0.9379, 0.9702, 0.3307], ["Be", 0.1244, 0.9915, 0.9904], ["O", 0.8152, 0.6844, 0.4536], ["O", 0.6602, 0.9972, 0.2108], ["O", 0.0204, 0.5855, 0.3902], ["O", 0.2302, 0.1834, 0.203], ["O", 0.6153, 0.311, 0.4562], ["Be", 0.6961, 0.2016, 0.5159], ["O", 0.1456, 0.4472, 0.8176], ["O", 0.7232, 0.7727, 0.2307], ["O", 0.1738, 0.9815, 0.2985], ["Be", 0.5216, 0.3962, 0.7921], ["O", 0.3894, 0.4091, 0.8524], ["Be", 0.3626, 0.9017, 0.6178], ["Be", 0.1322, 0.8498, 0.571], ["Be", 0.4074, 0.332, 0.6041], ["Be", 0.0238, 0.575, 0.5382], ["Be", 0.8723, 0.2098, 0.6963], ["N", 0.0498, 0.8796, 0.6885], ["Be", 0.0797, 0.5201, 0.0891], ["O", 0.4096, 0.4951, 0.4575], ["O", 0.0536, 0.7998, 0.4642], ["O", 0.449, 0.0851, 0.1642], ["O", 0.5708, 0.7504, 0.8548], ["Ti", 0.9579, 0.3755, 0.8975], ["O", 0.831, 0.0847, 0.0561], ["Ti", 0.3448, 0.6904, 0.225], ["O", 0.3564, 0.7446, 0.0642], ["Be", 0.297, 0.7649, 0.4336], ["Be", 0.1419, 0.1776, 0.8521], ["O", 0.1373, 0.2035, 0.7191], ["N", 0.8436, 0.5412, 0.2435], ["N", 0.9574, 0.2848, 0.1679], ["Ti", 0.9059, 0.8019, 0.539], ["O", 0.5204, 0.3939, 0.6527], ["Be", 0.8857, 0.6071, 0.3615], ["O", 0.2872, 0.3861, 0.652], ["Ti", 0.8956, 0.2486, 0.3274], ["O", 0.2202, 0.9306, 0.0922], ["O", 0.2248, 0.6466, 0.4676], ["N", 0.9574, 0.5005, 0.0146], ["O", 0.811, 0.877, 0.6634], ["O", 0.9816, 0.3587, 0.3975], ["O", 0.5942, 0.9641, 0.785], ["O", 0.3111, 0.604, 0.7111], ["O", 0.8971, 0.7433, 0.0622], ["O", 0.3546, 0.5266, 0.2248], ["Be", 0.2486, 0.6838, 0.9878], ["O", 0.5177, 0.339, 0.0346], ["Be", 0.1295, 0.0633, 0.396], ["N", 0.5902, 0.5138, 0.3194], ["Be", 0.6542, 0.3812, 0.3408], ["Be", 0.1174, 0.6949, 0.3848], ["Ti", 0.1049, 0.2632, 0.112], ["O", 0.4238, 0.7462, 0.3669], ["O", 0.2641, 0.8457, 0.5414], ["O", 0.4407, 0.3135, 0.2913], ["O", 0.3911, 0.2333, 0.5145], ["Be", 0.8955, 0.0745, 0.4868], ["O", 0.6357, 0.0929, 0.5862], ["O", 0.0731, 0.2602, 0.9427], ["O", 0.7533, 0.324, 0.2603], ["O", 0.0663, 0.0813, 0.0963], ["O", 0.2852, 0.3529, 0.071], ["Be", 0.6712, 0.8899, 0.2975], ["Be", 0.5482, 0.0613, 0.2597], ["O", 0.1963, 0.578, 0.0525], ["Be", 0.9367, 0.639, 0.9831], ["O", 0.1872, 0.0944, 0.5158], ["Be", 0.1876, 0.8725, 0.2221], ["O", 0.8139, 0.886, 0.8888], ["Be", 0.4903, 0.2361, 0.4162], ["Be", 0.3332, 0.0684, 0.918], ["Be", 0.9375, 0.0325, 0.1179], ["O", 0.1166, 0.4801, 0.5644], ["O", 0.5767, 0.2447, 0.8183], ["N", 0.2024, 0.7431, 0.2728], ["Be", 0.3315, 0.8747, 0.0296], ["Be", 0.5481, 0.222, 0.9533], ["Ti", 0.8356, 0.4117, 0.129], ["N", 0.824, 0.1182, 0.8049], ["Be", 0.8438, 0.8107, 0.1678], ["N", 0.9354, 0.3624, 0.7272], ["Be", 0.441, 0.4567, 0.314], ["Ti", 0.1073, 0.3699, 0.6879], ["Be", 0.0971, 0.1217, 0.6154], ["O", 0.4199, 0.0068, 0.5578], ["Be", 0.8186, 0.1658, 0.9442], ["Be", 0.703, 0.0574, 0.0947], ["O", 0.6033, 0.8935, 0.4186], ["Be", 0.3051, 0.7332, 0.7672], ["Be", 0.0853, 0.8043, 0.8295], ["O", 0.9717, 0.7038, 0.8615], ["O", 0.6899, 0.504, 0.082], ["O", 0.0291, 0.9126, 0.9196]]}, "structure_after_r2scan": {"lattice_angstrom": [[11.213, -0.015, 0.161], [-0.015, 11.176, -0.134], [0.161, -0.134, 11.21]], "sites_fractional": [["O", 0.5272, 0.1071, 0.3808], ["Be", 0.5441, 0.7752, 0.44], ["O", 0.7566, 0.6652, 0.7725], ["O", 0.8776, 0.9376, 0.4443], ["Be", 0.7155, 0.614, 0.5304], ["O", 0.9971, 0.1016, 0.3642], ["Be", 0.3315, 0.1096, 0.5289], ["Be", 0.6339, 0.6236, 0.8339], ["Ti", 0.3819, 0.2372, 0.1632], ["O", 0.1188, 0.444, 0.2022], ["Be", 0.5279, 0.5661, 0.4418], ["O", 0.9541, 0.11, 0.6112], ["O", 0.5985, 0.4967, 0.8676], ["O", 0.9542, 0.6515, 0.6263], ["Ti", 0.2831, 0.5342, 0.5633], ["O", 0.8005, 0.1616, 0.4332], ["Be", 0.254, 0.4752, 0.1412], ["Ti", 0.7023, 0.833, 0.7911], ["Be", 0.5996, 0.4484, 0.9948], ["O", 0.9152, 0.9276, 0.2028], ["Be", 0.896, 0.6616, 0.7508], ["O", 0.7376, 0.4866, 0.5777], ["Be", 0.0415, 0.4584, 0.3227], ["O", 0.3902, 0.8405, 0.7414], ["Be", 0.6333, 0.3855, 0.5791], ["O", 0.4182, 0.9531, 0.9522], ["Ti", 0.9223, 0.9689, 0.7618], ["O", 0.4019, 0.1749, 0.9685], ["Be", 0.5459, 0.0197, 0.4894], ["O", 0.2137, 0.7543, 0.8775], ["O", 0.6144, 0.1092, 0.0043], ["O", 0.7498, 0.2729, 0.6355], ["Be", 0.4866, 0.8756, 0.8337], ["Ti", 0.6588, 0.1238, 0.7434], ["O", 0.2054, 0.0644, 0.8959], ["Be", 0.8152, 0.3972, 0.6461], ["Ti", 0.698, 0.5995, 0.2192], ["Be", 0.2865, 0.4655, 0.7811], ["Be", 0.4865, 0.0594, 0.0296], ["O", 0.8281, 0.3098, 0.968], ["Be", 0.9203, 0.8215, 0.949], ["Be", 0.1787, 0.0498, 0.1784], ["O", 0.5871, 0.6672, 0.5143], ["Be", 0.3847, 0.3425, 0.9688], ["Be", 0.9422, 0.9733, 0.3271], ["Be", 0.126, 0.9903, 0.9892], ["O", 0.8153, 0.6863, 0.4549], ["O", 0.6561, 0.9946, 0.2063], ["O", 0.021, 0.5863, 0.3912], ["O", 0.2273, 0.1818, 0.2055], ["O", 0.6149, 0.31, 0.4566], ["Be", 0.6954, 0.2014, 0.5152], ["O", 0.1378, 0.444, 0.817], ["O", 0.7222, 0.7729, 0.2326], ["O", 0.1687, 0.9776, 0.2954], ["Be", 0.5178, 0.3995, 0.794], ["O", 0.3835, 0.4086, 0.8543], ["Be", 0.3649, 0.9042, 0.6257], ["Be", 0.1352, 0.8531, 0.5737], ["Be", 0.407, 0.3337, 0.6053], ["Be", 0.0249, 0.5747, 0.5362], ["Be", 0.8724, 0.2125, 0.6941], ["N", 0.0526, 0.8878, 0.6922], ["Be", 0.0819, 0.5207, 0.0893], ["O", 0.4095, 0.4944, 0.4588], ["O", 0.0608, 0.802, 0.4667], ["O", 0.4467, 0.0836, 0.1647], ["O", 0.5706, 0.7523, 0.8576], ["Ti", 0.9655, 0.3773, 0.8963], ["O", 0.8317, 0.0854, 0.0539], ["Ti", 0.3425, 0.689, 0.2245], ["O", 0.3594, 0.7432, 0.0641], ["Be", 0.306, 0.76, 0.4484], ["Be", 0.1451, 0.1754, 0.8507], ["O", 0.1355, 0.2005, 0.7186], ["N", 0.8455, 0.5401, 0.2445], ["N", 0.9578, 0.2846, 0.1681], ["Ti", 0.908, 0.8047, 0.5365], ["O", 0.5189, 0.3953, 0.6549], ["Be", 0.8875, 0.6071, 0.3625], ["O", 0.2856, 0.3876, 0.6526], ["Ti", 0.8947, 0.2503, 0.3271], ["O", 0.2192, 0.9281, 0.0886], ["O", 0.2266, 0.6452, 0.4636], ["N", 0.9614, 0.5009, 0.0143], ["O", 0.8128, 0.8785, 0.6634], ["O", 0.9777, 0.3619, 0.3994], ["O", 0.5971, 0.9644, 0.7848], ["O", 0.3075, 0.6045, 0.7124], ["O", 0.8929, 0.743, 0.0602], ["O", 0.3545, 0.5244, 0.2253], ["Be", 0.2507, 0.6821, 0.989], ["O", 0.516, 0.3421, 0.0337], ["Be", 0.1301, 0.0658, 0.3929], ["N", 0.5903, 0.5117, 0.3192], ["Be", 0.6529, 0.3797, 0.3408], ["Be", 0.1209, 0.6944, 0.3838], ["Ti", 0.1074, 0.2618, 0.1115], ["O", 0.4234, 0.7452, 0.368], ["O", 0.2687, 0.842, 0.5526], ["O", 0.4406, 0.3118, 0.2921], ["O", 0.3891, 0.2337, 0.5159], ["Be", 0.897, 0.0779, 0.4844], ["O", 0.6349, 0.0929, 0.5846], ["O", 0.0757, 0.2589, 0.9442], ["O", 0.7525, 0.3209, 0.2587], ["O", 0.0674, 0.081, 0.0958], ["O", 0.284, 0.3489, 0.0734], ["Be", 0.6691, 0.8913, 0.2963], ["Be", 0.5446, 0.0599, 0.258], ["O", 0.2017, 0.5725, 0.0491], ["Be", 0.9382, 0.6388, 0.9816], ["O", 0.1877, 0.0916, 0.5129], ["Be", 0.1827, 0.8686, 0.2161], ["O", 0.8139, 0.887, 0.889], ["Be", 0.4895, 0.2355, 0.4167], ["Be", 0.336, 0.0655, 0.9176], ["Be", 0.9373, 0.0325, 0.1134], ["O", 0.1161, 0.4794, 0.5629], ["O", 0.5766, 0.2463, 0.8188], ["N", 0.1955, 0.7375, 0.2621], ["Be", 0.3327, 0.872, 0.0277], ["Be", 0.5486, 0.2226, 0.9537], ["Ti", 0.8355, 0.4042, 0.1272], ["N", 0.8233, 0.1213, 0.8027], ["Be", 0.8424, 0.8122, 0.1682], ["N", 0.9341, 0.3634, 0.7253], ["Be", 0.4417, 0.4565, 0.3127], ["Ti", 0.1053, 0.367, 0.6833], ["Be", 0.0953, 0.1165, 0.6149], ["O", 0.4184, 0.0098, 0.564], ["Be", 0.818, 0.1674, 0.9447], ["Be", 0.7028, 0.0569, 0.0923], ["O", 0.6019, 0.8946, 0.4192], ["Be", 0.3059, 0.7347, 0.7696], ["Be", 0.0857, 0.8066, 0.8327], ["O", 0.9725, 0.7038, 0.8596], ["O", 0.6924, 0.5026, 0.0815], ["O", 0.0264, 0.9137, 0.9239]]}, "run_times": ["r²SCAN and HSE06 on the channel's crystal in our DFT code (4 atoms): 11 s on 16 vCPUs (Intel Xeon).", "melt, quench and vibrations of the glass with PET-MAD, 6 runs (139 atoms): 2,732 to 3,923 s each on 4 vCPUs (AMD EPYC, Intel Xeon).", "r²SCAN relaxation of the glass in our DFT code, 6 runs (139 atoms): 199 to 431 s each on 16 vCPUs (AMD EPYC, Intel Xeon).", "levels of the glass in our DFT code, once with HSE06 and twice with dielectric-dependent PBE0, 6 runs (139 atoms): 222 to 507 s each on 16 vCPUs (AMD EPYC, Intel Xeon).", "melt and quench of the insulator on the channel with PET-MAD, 10 runs (316 atoms): 957 to 1,997 s each on 16 vCPUs (AMD EPYC, Intel Xeon).", "r²SCAN relaxation of the stack in our DFT code, 10 runs (406 atoms): 292 to 930 s each on 16 vCPUs (AMD EPYC, Intel Xeon)."]}